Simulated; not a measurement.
{"formula": "YAlCO", "space_group": "R-3m", "property": "effective masses", "method": {"name": "r²SCAN without spin–orbit coupling or phonons, as the bare bands' conductivity masses, averaged over each edge's carriers at 300 K", "program": "The DFT code and BoltzTraP2 26.3.1", "known_error": "In our tests against HSE06 with spin–orbit coupling, r²SCAN's mean masses were 8% off for the electrons of 12 semiconductors and 13% off for the holes of nine, which were mostly too light."}, "notes": ["A carrier's mass is the harmonic mean over directions.", "The distance to the next band is the least at one k-point, among the states within 0.1 eV of the edge.", "Coordinates of k are in the reciprocal axes of the conventional cell."], "structure": {"cell": {"a": 3.459, "c": 30.948}, "sites": [["Y", "3a", 0, 0, 0], ["Y", "3b", 0, 0, 0.5], ["Al", "6c", 0, 0, 0.2407], ["C", "6c", 0, 0, 0.1147], ["O", "6c", 0, 0, 0.2993]], "relaxed_in": "r²SCAN", "starting_structure": "a calculated one from the Open Quantum Materials Database"}, "values": {"electron_mass_mₑ": 0.43, "electron_masses_by_direction_mₑ": {"in the ab plane": 0.3, "along c": 3.5}, "electron_density_of_states_mass_mₑ": 1.5, "effective_density_of_conduction_states_at_300_K_per_cm3": 4.8e+19, "conduction_bottom_at": "zone-boundary point k = (0, 0.5, 1)", "distance_to_the_next_conduction_band_eV": 1.68, "hole_mass_mₑ": 0.62, "hole_masses_by_direction_mₑ": {"in the ab plane": 0.42, "along c": 41}, "hole_density_of_states_mass_mₑ": 1.8, "effective_density_of_valence_states_at_300_K_per_cm3": 6.1e+19, "valence_top_at": "Γ", "distance_to_the_next_valence_band_eV": 0.0}, "ground_state": {"method": "r²SCAN", "program": "dft", "energy_above_hull_meV_per_atom": 19, "magnetic_order": "none"}, "notes_on_the_results": {"notes": ["Two bands meet at the valence top, to within 5 meV.", "The remaining notes are on the crystal's structure and ground state.", "At its size, the gap in r²SCAN is typically 20 to 40% too narrow, by our tests, and can be under half the real one."]}, "run_times": {"this_property": ["r²SCAN single point with band energies, 3 runs (8 atoms, 256 k-points): from 10 s (bands at 72 k-points) to 15 s (bands at 189 k-points) on 4 vCPUs (Intel Xeon), summing to 35 s.", "r²SCAN single point with band energies, 3 runs (8 atoms, 256 k-points): from 9 s (bands at 249 k-points) to 11 s (bands at 320 k-points) on 16 vCPUs (Intel Xeon), summing to 29 s.", "BoltzTraP2, band interpolation and Boltzmann transport (8 atoms, 3 bands, 550 irreducible k-points): 48 s on 4 vCPUs (AMD EPYC).", "Together these used 13 vCPU-minutes."]}}